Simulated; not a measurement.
{"material": "amorphous SiO₂/largely crystalline HfO₂ with an oxide layer of 75% Al and 25% Te", "family": "dipole layers between amorphous silica and largely crystalline hafnia", "design": {"dopant": "Al", "codopant": "Te", "share": 25}, "added_cations_1e14_per_cm2": {"Al": 5.44, "Te": 1.81}, "method": "Learned potentials made this structure. NEP89 quenched the two films, and PET-MAD relaxed them, and then, with every mass set to 25 u, melted the middle of the stack at 5000 K, held it at 3200 K for 4.5 ps, cooled it to 1400 K in 9 ps and then to 100 K, and relaxed it. r²SCAN at 500 eV (PAW, Γ point, dipole correction) then relaxed it for up to 12 steps, towards 0.12 eV/Å. Atoms tagged 0 stayed where the potentials put them, and those tagged 2 moved as one body. The undoped stacks' and crystalline oxides' values were calculated beforehand in the DFT code, with the same PAW files. A threshold shift is the vacuum step of a blank, which is the same stack with a layer of HfO₂, less this stack's.", "check_against_measurements": "This method missed its check: for six elements, differences between mean shifts were 0.32 V off, where 0.25 was allowed and predicting no change gives 0.44. That supports a large change's direction, and not its size. The other quantities are unchecked. Measured with Al alone, in other stacks: +40 mV for each 10¹⁴/cm² (Suarez-Segovia et al., IEEE Electron Device Letters), and +0.12 V for 0.56 nm of its oxide (Zheng et al., IEEE Transactions on Electron Devices, 2022). No measured shift was compared for Te.", "limits": "There is no silicon channel, gate metal or fixed charge, and the layer was put at the interface by hand. The potentials have no explicit long-range electrostatics. PET-MAD's energies favour large dipoles more than r²SCAN's do, so it probably exaggerates differences between layers. The slab's free faces can set its gap. The melt's height is fixed by an assumed volume for each oxide, which the added thickness mostly repeats.", "note": "This is one small glass. Its step scatters from glass to glass by 0.6 to 1.2 V, depending on the layer, so only the mean of many is a prediction. A state's shares are as the DFT code divides it among the atoms, and another division would give other shares.", "zero_of_the_shifts": "The blank only adds HfO₂ to HfO₂, which should shift nothing, yet its vacuum step lies 0.26 ± 0.05 V from that of the stack with no layer, for an unknown cause. So the zero of these shifts is unsure by about that much, and those from the blank were mostly more negative than the measured ones. This layer's mean shift is negative from the blank and positive from the stack with no layer, so the calculation doesn't show which way it moves a threshold.", "threshold_shift_of_all_cells_V": {"mean": -0.056, "standard_error": 0.079, "cells": 127, "mean_from_the_stack_with_no_layer": 0.21}, "r2SCAN": {"vacuum_step_hafnia_less_silica_eV": -1.23, "slab_gap_eV": 3.456, "highest_filled_state_shares": {"O": 0.95, "Si": 0.0, "Hf": 0.04, "Al": 0.0, "Te": 0.0}, "lowest_empty_state_shares": {"O": 0.43, "Si": 0.01, "Hf": 0.04, "Al": 0.01, "Te": 0.52}, "threshold_shift_V": 0.314, "largest_force_left_eV_per_angstrom": 0.857, "dopants": {"Al": {"effective_coordination_number": 4.41, "oxygen_bond_angstrom": 1.816, "share_of_its_oxygens_on_Si": 0.21, "share_of_its_oxygens_on_Hf": 0.79}, "Te": {"effective_coordination_number": 2.98, "oxygen_bond_angstrom": 1.882, "share_of_its_oxygens_on_Si": 0.17, "share_of_its_oxygens_on_Hf": 0.83}}, "Si_O_Si_bridges": 43, "oxygens_on_one_Si": 10, "O_O_bonds": 0}, "structure_from_the_learned_potentials": {"cell_angstrom": [10.5, 10.5, 29.0], "elements": "O O O O O O O O O O Si O O Si O Si O Si Si Si O O Si O Si Si O O O O O O O O O Si Si Si Si O O O O Si Si Si Si O O O O O O Si O Si Si Si O Si Si O O O Si O O O O O O O O O Hf O O Hf O O O O Hf Hf O Hf Hf O O O O O O O Hf Hf Hf O O O Hf O O O O Hf O O O O O Hf Hf O O O O Hf O O O Hf Hf O O Hf Hf O O O Hf O Hf O O Hf Hf O Hf O Hf O O O O O O Al O O O Al Al Al O O O Te Al O O Te Al O O", "tags": "111111010110011001101100110001111110100000001100101011010100010101000000212212122222111121121111122112211112221212222211212122112222211111212211111111111111111111111", "positions_angstrom": [[0.486, 5.124, 13.189], [4.086, 6.938, 13.208], [9.899, 9.643, 11.08], [1.236, 2.938, 11.833], [9.787, 4.616, 10.978], [9.49, 2.946, 13.235], [4.453, 9.65, 6.913], [9.651, 7.819, 13.054], [8.537, 1.467, 6.464], [8.761, 7.13, 10.703], [4.325, 5.624, 12.334], [7.376, 3.233, 5.152], [0.946, 4.693, 7.153], [1.738, 3.966, 13.006], [5.512, 0.428, 10.849], [6.876, 3.673, 9.075], [5.668, 2.308, 6.676], [4.326, 1.065, 11.798], [1.811, 2.172, 10.479], [7.638, 4.477, 6.192], [7.427, 4.813, 10.078], [7.005, 2.112, 9.539], [7.037, 1.801, 5.937], [3.736, 7.984, 8.972], [8.818, 2.655, 14.734], [10.456, 10.292, 9.711], [4.227, 7.091, 6.565], [0.634, 2.072, 6.745], [2.06, 8.692, 7.047], [7.651, 9.25, 11.897], [3.054, 4.65, 12.454], [4.436, 5.936, 10.742], [4.796, 1.876, 13.077], [1.203, 0.674, 10.284], [8.306, 5.215, 12.982], [10.15, 5.696, 7.177], [6.888, 5.697, 13.571], [1.544, 3.213, 7.483], [5.978, 0.838, 9.324], [6.539, 0.26, 5.56], [0.088, 8.867, 8.879], [5.784, 6.479, 8.542], [7.687, 3.846, 7.691], [4.573, 2.698, 7.802], [6.257, 8.546, 12.307], [4.909, 7.16, 9.791], [0.469, 8.68, 7.297], [9.09, 5.178, 6.052], [5.549, 8.218, 10.849], [5.279, 3.87, 8.717], [5.649, 9.388, 13.544], [10.352, 9.984, 6.521], [3.362, 2.007, 10.892], [9.007, 8.422, 11.684], [9.738, 0.863, 8.652], [9.586, 4.391, 12.56], [5.798, 6.813, 6.935], [8.849, 5.628, 10.113], [4.536, 1.378, 8.758], [9.944, 0.983, 7.051], [3.575, 8.362, 7.383], [6.73, 7.142, 12.931], [6.461, 5.6, 6.106], [4.575, 3.455, 15.691], [6.073, 9.755, 6.776], [3.351, 10.287, 12.302], [9.519, 5.755, 8.67], [6.605, 8.215, 6.624], [3.15, 3.108, 7.142], [6.627, 10.364, 8.192], [1.504, 2.949, 9.07], [10.481, 7.232, 6.78], [4.541, 1.28, 22.031], [7.569, 6.1, 17.64], [1.039, 8.001, 23.421], [1.036, 9.255, 21.838], [2.68, 2.432, 17.066], [6.288, 5.417, 22.32], [5.252, 1.023, 15.761], [1.041, 6.53, 22.033], [6.287, 4.042, 23.791], [8.035, 9.257, 21.838], [9.788, 5.418, 22.321], [4.541, 2.75, 23.422], [6.871, 7.531, 19.555], [1.141, 4.215, 19.662], [2.099, 1.258, 18.649], [9.934, 5.188, 20.185], [8.038, 6.532, 22.03], [1.765, 8.322, 13.404], [9.114, 3.882, 15.731], [1.042, 4.004, 21.841], [5.884, 9.162, 17.747], [6.365, 10.358, 20.177], [5.808, 9.587, 15.55], [0.61, 9.065, 19.73], [2.774, 4.271, 16.115], [2.79, 1.602, 23.848], [2.788, 4.043, 23.799], [0.229, 2.479, 19.02], [8.057, 5.76, 19.582], [9.784, 1.603, 23.848], [2.791, 6.853, 23.848], [6.238, 5.094, 20.176], [4.258, 5.512, 17.955], [9.396, 10.325, 16.464], [9.546, 7.814, 20.163], [6.288, 9.293, 23.796], [8.039, 1.285, 22.022], [4.539, 6.532, 22.029], [2.61, 10.28, 20.114], [9.786, 0.167, 22.321], [5.686, 7.108, 17.786], [6.287, 6.851, 23.847], [9.789, 6.853, 23.847], [4.545, 9.256, 21.836], [4.536, 4.005, 21.84], [2.788, 0.167, 22.321], [3.971, 7.808, 18.909], [9.225, 8.747, 17.916], [1.038, 1.28, 22.038], [4.61, 9.67, 19.422], [4.54, 8.001, 23.42], [8.313, 3.884, 18.545], [2.789, 9.294, 23.789], [8.039, 2.751, 23.417], [4.515, 4.119, 19.606], [1.271, 7.554, 18.377], [8.039, 4.009, 21.835], [6.293, 1.6, 23.845], [8.038, 8.002, 23.422], [9.787, 4.045, 23.792], [6.291, 0.165, 22.32], [2.762, 5.502, 20.158], [2.746, 2.891, 19.801], [0.408, 7.141, 14.37], [8.046, 9.152, 19.646], [7.746, 9.676, 15.664], [1.039, 2.753, 23.425], [5.266, 2.853, 18.409], [2.79, 5.415, 22.325], [9.784, 9.294, 23.793], [9.7, 10.451, 20.224], [1.928, 3.464, 14.517], [0.266, 8.76, 15.724], [5.621, 4.828, 12.984], [9.874, 6.423, 16.088], [5.532, 2.398, 14.556], [1.741, 4.98, 17.86], [5.06, 7.557, 15.905], [8.454, 0.971, 17.932], [8.384, 5.368, 16.201], [3.652, 7.425, 14.798], [10.46, 7.709, 17.166], [7.037, 5.699, 15.149], [9.631, 1.348, 15.265], [3.966, 0.555, 18.124], [2.276, 10.064, 13.846], [2.751, 6.465, 18.59], [7.24, 2.494, 14.511], [2.36, 6.305, 15.343], [8.772, 2.234, 19.296], [4.5, 1.997, 17.069], [3.461, 9.251, 15.087], [0.795, 10.377, 18.06]]}, "structure_after_r2SCAN": {"cell_angstrom": [10.5, 10.5, 29.0], "elements": "O O O O O O O O O O Si O O Si O Si O Si Si Si O O Si O Si Si O O O O O O O O O Si Si Si Si O O O O Si Si Si Si O O O O O O Si O Si Si Si O Si Si O O O Si O O O O O O O O O Hf O O Hf O O O O Hf Hf O Hf Hf O O O O O O O Hf Hf Hf O O O Hf O O O O Hf O O O O O Hf Hf O O O O Hf O O O Hf Hf O O Hf Hf O O O Hf O Hf O O Hf Hf O Hf O Hf O O O O O O Al O O O Al Al Al O O O Te Al O O Te Al O O", "tags": "111111010110011001101100110001111110100000001100101011010100010101000000212212122222111121121111122112211112221212222211212122112222211111212211111111111111111111111", "positions_angstrom": [[0.364, 4.87, 13.127], [3.989, 6.741, 13.043], [9.708, 9.708, 11.026], [1.106, 2.764, 11.72], [9.723, 4.587, 10.912], [9.23, 2.731, 12.897], [4.453, 9.65, 6.913], [9.718, 7.726, 12.882], [8.537, 1.467, 6.464], [8.682, 7.129, 10.637], [4.197, 5.456, 12.134], [7.376, 3.233, 5.152], [0.946, 4.693, 7.153], [1.632, 3.766, 12.876], [5.469, 0.294, 10.791], [6.876, 3.673, 9.075], [5.668, 2.308, 6.676], [4.225, 0.84, 11.719], [1.788, 2.063, 10.406], [7.638, 4.477, 6.192], [7.379, 4.833, 10.067], [6.992, 2.114, 9.566], [7.037, 1.801, 5.937], [3.736, 7.984, 8.972], [8.67, 2.3, 14.401], [10.401, 10.27, 9.689], [4.227, 7.091, 6.565], [0.634, 2.072, 6.745], [2.06, 8.692, 7.047], [7.553, 9.056, 12.021], [2.945, 4.466, 12.34], [4.182, 5.802, 10.547], [4.581, 1.571, 13.072], [1.218, 0.558, 10.207], [8.27, 5.18, 12.974], [10.15, 5.696, 7.177], [6.744, 5.433, 13.528], [1.544, 3.213, 7.483], [5.978, 0.838, 9.324], [6.539, 0.26, 5.56], [0.088, 8.867, 8.879], [5.784, 6.479, 8.542], [7.687, 3.846, 7.691], [4.573, 2.698, 7.802], [6.183, 8.3, 12.395], [4.839, 7.057, 9.762], [0.469, 8.68, 7.297], [9.09, 5.178, 6.052], [5.562, 7.91, 10.935], [5.279, 3.87, 8.717], [5.405, 9.246, 13.428], [10.352, 9.984, 6.521], [3.318, 1.881, 10.859], [8.95, 8.391, 11.631], [9.738, 0.863, 8.652], [9.444, 4.239, 12.451], [5.798, 6.813, 6.935], [8.805, 5.632, 10.08], [4.536, 1.378, 8.758], [9.944, 0.983, 7.051], [3.575, 8.362, 7.383], [6.644, 7.029, 13.3], [6.461, 5.6, 6.106], [4.393, 3.124, 15.57], [6.073, 9.755, 6.776], [3.198, 10.048, 12.101], [9.519, 5.755, 8.67], [6.605, 8.215, 6.624], [3.15, 3.108, 7.142], [6.627, 10.364, 8.192], [1.504, 2.949, 9.07], [10.481, 7.232, 6.78], [3.962, 0.95, 21.639], [7.201, 6.062, 17.367], [0.46, 7.672, 23.028], [0.457, 8.926, 21.445], [2.395, 2.161, 16.811], [5.709, 5.087, 21.928], [5.155, 0.739, 15.711], [0.462, 6.2, 21.64], [5.708, 3.712, 23.398], [7.456, 8.928, 21.445], [9.209, 5.089, 21.928], [3.962, 2.42, 23.03], [6.199, 7.276, 19.395], [0.632, 3.925, 19.283], [1.693, 0.975, 18.295], [9.372, 4.811, 19.796], [7.459, 6.203, 21.638], [1.738, 8.031, 13.405], [9.016, 3.445, 15.47], [0.463, 3.674, 21.448], [5.644, 8.836, 17.56], [5.783, 10.121, 19.822], [5.599, 9.31, 15.383], [-0.028, 8.804, 19.307], [2.595, 4.02, 15.931], [2.211, 1.272, 23.456], [2.209, 3.713, 23.406], [-0.279, 2.252, 18.504], [7.582, 5.692, 19.311], [9.205, 1.274, 23.455], [2.212, 6.524, 23.456], [5.723, 4.825, 19.772], [3.785, 5.156, 17.586], [9.178, 10.037, 16.108], [8.849, 7.403, 19.722], [5.709, 8.964, 23.404], [7.46, 0.955, 21.63], [3.96, 6.202, 21.637], [2.06, 9.944, 19.738], [9.207, -0.162, 21.929], [5.245, 6.768, 17.488], [5.708, 6.521, 23.455], [9.21, 6.523, 23.454], [3.966, 8.927, 21.443], [3.957, 3.675, 21.447], [2.209, -0.162, 21.928], [3.454, 7.498, 18.462], [8.865, 8.568, 17.679], [0.459, 0.95, 21.645], [4.07, 9.308, 19.143], [3.961, 7.672, 23.028], [7.873, 3.811, 17.863], [2.21, 8.965, 23.397], [7.46, 2.422, 23.024], [4.03, 3.811, 19.304], [0.729, 7.227, 18.124], [7.46, 3.68, 21.442], [5.714, 1.271, 23.453], [7.459, 7.672, 23.029], [9.208, 3.715, 23.4], [5.712, -0.165, 21.928], [2.25, 5.21, 19.787], [2.199, 2.58, 19.478], [0.213, 6.803, 14.26], [7.367, 8.89, 19.216], [7.538, 9.27, 15.39], [0.46, 2.423, 23.032], [4.903, 2.496, 18.261], [2.21, 5.085, 21.933], [9.205, 8.965, 23.4], [9.058, 10.139, 19.818], [1.817, 3.162, 14.334], [-0.055, 8.376, 15.563], [5.58, 4.717, 12.616], [9.472, 6.022, 15.857], [5.403, 2.077, 14.494], [1.29, 4.684, 17.505], [4.732, 7.321, 15.655], [8.015, 0.856, 17.324], [8.085, 4.771, 16.161], [3.308, 7.288, 14.517], [9.899, 7.331, 16.924], [6.698, 4.969, 15.06], [9.476, 0.931, 14.779], [3.549, 0.214, 17.834], [2.113, 9.853, 13.632], [2.234, 6.165, 18.215], [7.087, 2.111, 14.272], [2.112, 6.063, 15.136], [8.297, 2.122, 18.629], [4.194, 1.683, 16.872], [3.252, 9.184, 14.959], [0.315, 10.163, 17.689]]}, "run_times": ["melt and quench of 2 cells with the learned potential PET-MAD, 64 runs (165 atoms): 1,908 to 4,987 s each on 4 vCPUs (AMD EPYC, Intel Xeon).", "r²SCAN relaxation, 128 runs (165 atoms): 108 to 736 s each on 16 vCPUs (AMD EPYC, Intel Xeon).", "HSE06 single point, 4 runs (165 atoms): 373 to 729 s each on 16 vCPUs (AMD EPYC, Intel Xeon)."]}